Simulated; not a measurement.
{"formula": "BaW2TeO9", "space_group": "P2_1", "property": "piezoelectric response", "method": {"name": "r²SCAN, from the Berry phases and stresses of strained cells, the Born charges and the vibrations at Γ, at 0 K", "program": "dft", "known_error": "In our tests of r²SCAN on three crystals like wurtzite, d₃₃ was 2 to 20% from the measured one, and a soft crystal's coefficients, or those whose electrons' and atoms' parts largely cancel, can be much further off."}, "notes": ["The coefficients are the independent ones of one domain, in Voigt's notation, with x along a and y in the plane of a and b. e is for a held strain, and d for a free crystal.", "The values leave out spin–orbit coupling.", "The remaining notes are on the crystal's structure and ground state.", "A real form can lie above another if it is made at high pressure or temperature. DFT can also misrank two forms, as r²SCAN puts rutile above anatase, and hcp Co above bcc.", "In a wide-gap oxide of Ti, V, Nb, Ta, Mo or W, the gap in r²SCAN is typically 0 to 15% below the measured edge of absorption, by our tests."], "caution": "The crystal's structure or ground state is in some doubt; see the notes after the results.", "values": {"largest_longitudinal_e_C_per_m2": 0.88, "largest_longitudinal_d_pC_per_N": 10.0, "largest_shear_d_pC_per_N": 18.8, "size_of_hydrostatic_d_pC_per_N": 5.9, "largest_longitudinal_g_mV_m_per_N": 48.7, "largest_thickness_coupling_k2_percent": 3.3, "largest_shear_thickness_coupling_k2_percent": 5.3, "largest_clamped_film_e31f_C_per_m2": 0.59, "largest_harvesting_figure_GPa": 1.6, "e_C_per_m2": {"e14": 0.4, "e16": 0.45, "e21": 0.35, "e22": 0.76, "e23": 0.16, "e25": 0.2, "e34": 0.09, "e36": 0.17}, "d_pC_per_N": {"d14": 10.8, "d16": 14.9, "d21": 2.0, "d22": 5.3, "d23": -1.4, "d25": 6.3, "d34": 2.5, "d36": 5.4}, "elastic_constants_GPa": {"C11": 87.4, "C12": 41.1, "C13": 31.7, "C22": 142, "C23": 50.2, "C33": 117, "C44": 40.7, "C55": 30.8, "C66": 32.7, "C15": 0.7, "C25": 0.5, "C35": -0.6, "C46": -2.9}}, "structure": {"cell": {"a": 5.518, "b": 7.471, "c": 8.914, "beta": 90.38}, "sites": [["Ba", "2a", 0.2339, 0, 0.4372], ["W", "2a", 0.2797, 0.5201, 0.2638], ["W", "2a", 0.2777, 0.6985, 0.8243], ["Te", "2a", 0.1231, 0.2588, 0.9134], ["O", "2a", 0.0117, 0.144, 0.7037], ["O", "2a", 0.0399, 0.4813, 0.8289], ["O", "2a", 0.0494, 0.3413, 0.1254], ["O", "2a", 0.2074, 0.6779, 0.0564], ["O", "2a", 0.2123, 0.7195, 0.6314], ["O", "2a", 0.2692, 0.3719, 0.416], ["O", "2a", 0.4668, 0.9047, 0.8562], ["O", "2a", 0.4826, 0.0463, 0.1712], ["O", "2a", 0.478, 0.6844, 0.3334]], "relaxed_in": "r²SCAN", "starting_structure": "a measured one from the Crystallography Open Database"}, "ground_state": {"method": "r²SCAN", "program": "dft", "energy_above_hull_meV_per_atom": 8, "magnetic_order": "none"}, "notes_on_the_results": {"notes": ["The longitudinal e is largest in size along (x, y, z) = (0.55, 0.78, 0.31), at +0.88 C/m². Of that, −0.12 comes from the electrons with the atoms held, and +1.00 from the atoms' shifts.", "A plate's most nearly longitudinal thickness vibration has a coupling k² of up to 3.3%, with the plate's normal along (x, y, z) = (0.67, 0.67, 0.34). Along it, the static permittivity with the cell held is 22.2, and the stiffness against stretching is 109 GPa. A shear thickness vibration's k² is up to 5.3%, with the normal along (x, y, z) = (0.87, 0.00, 0.48). Its motion is along (x, y, z) = (0.00, 1.00, 0.00), with an e of 0.61 C/m² in size and a stiffness at zero field of 32.1 GPa. The static permittivity along that normal is 23.0.", "In a film that its substrate holds in the plane, the transverse coefficient e₃₁,f, which is the charge on its faces for a stretch in the plane, is up to 0.59 C/m² in size, with the film's normal along (x, y, z) = (0.91, 0.39, 0.18). With that normal, e₃₁,f is −0.59 C/m² for a stretch along (x, y, z) = (−0.22, 0.78, −0.59), against −0.07 for one across that. Of the −0.59, +0.07 comes from the electrons with the atoms held, and −0.66 from the atoms' shifts. The harvesting figure e₃₁,f²/ε is up to 1.6 GPa, with the normal along (x, y, z) = (0.91, 0.38, 0.16), where the film's relative permittivity is 23.7.", "In size, the largest longitudinal d is 10.0 pC/N, along (x, y, z) = (0.66, 0.66, 0.35). The largest voltage coefficient g of a plate with electrodes on its faces, which is d over the free crystal's permittivity, both along its normal, is 48.7 mV m/N, along (x, y, z) = (0.63, 0.68, 0.38). The largest shear coefficient of any cut is 18.8 pC/N in size, with the field along (x, y, z) = (0.90, 0.00, 0.44), and the shear in a plane that contains the field. The hydrostatic coefficient, which is the polarisation that an equal pressure on all sides gives, is 5.9 pC/N in size. For a field along the polar axis, in whichever sense gives the larger result, the least of the three principal strain coefficients is −3.3 pC/N.", "The remaining notes are on the crystal's structure and ground state.", "The crystal lies 8 meV per atom above another structure of this formula, in space group Pnma."]}, "run_times": {"this_property": ["r²SCAN DFPT Γ-point phonons, permittivity and Born charges with their ground state (26 atoms, 24 k-points, further k-points of its own for the field's response): 88 s on 16 vCPUs (AMD EPYC).", "r²SCAN single point with Berry-phase polarisation, 9 runs (26 atoms, 60 k-points): 61 to 98 s each on 16 vCPUs (AMD EPYC), summing to 11 min.", "Together these used 3.4 vCPU-hours."]}}